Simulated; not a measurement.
{"formula": "BaGa2O3S", "space_group": "Imm2", "property": "surface energy and band edges", "of": {"face": "(1 0 0)", "terminations": ["Ba2O2, with Ga2S at 1.75 Å beneath it as cut", "Ga2S, with 2 O at 0.20 Å beneath it as cut"]}, "method": {"name": "r²SCAN on a slab, with HSE06 for the band edges that are marked so", "program": "dft", "known_error": "In our tests on ten faces, ionisation energies were on average 0.4 eV off in HSE06 and 0.8 in r²SCAN, and up to 1.1 and 1.7 too low (MgO), and seven faces' affinities 0.3 and 0.4 eV off on average, and up to 0.9 and 1.2; the surface energy is untested."}, "notes": ["The band edges are the crystal's own, and leave out the face's states in the gap, which either side may hold.", "The cut breaks 7.3 Ba–O (2.77 to 3.05 Å), 5.5 Ba–S (3.25 to 3.28 Å) and 3.7 Ga–O (1.84 Å) bonds per nm², for the two new faces together.", "The slab's two sides differ, so its energy and stress are their means, and any pair of numbers is in the order of the terminations.", "The slab is bare and stoichiometric. A learned potential (PET-OMat) chose its cut and starting positions, from which r²SCAN relaxed it, with its middle held. A reconstruction may have been missed.", "The remaining notes are on the crystal's structure and ground state.", "The gap in r²SCAN is typically 20 to 30% too narrow, by our tests."], "caution": "Some of these results are doubtful; see the notes after them.", "structure": {"cell": {"a": 8.957, "b": 9.911, "c": 5.509}, "sites": [["Ba", "2a", 0, 0, 0], ["Ba", "2b", 0, 0.5, 0.3278], ["Ga", "8e", 0.1951, 0.1879, 0.4879], ["O", "4d", 0, 0.2017, 0.3883], ["O", "8e", 0.2176, 0.1717, 0.8188], ["S", "4c", 0.304, 0, 0.3303]], "relaxed_in": "r²SCAN", "starting_structure": "a calculated one, made by putting other elements into a structure from the Materials Project or the Crystallography Open Database and relaxing it with the learned potential PET-OMat", "slab": {"atoms": 70, "thickness_A": 22.4, "surface_cell": {"a": 5.51, "b": 9.91, "gamma": 90.0}}}, "values": {"mean_surface_energy_J_per_m2": 0.91, "ionisation_energy_eV": [4.63, 6.77], "electron_affinity_eV": [1.03, 3.17], "ionisation_energy_hse06_eV": [5.15, 7.24], "electron_affinity_hse06_eV": [0.77, 2.86], "filled_surface_states_above_valence_top_eV": 0.31, "empty_surface_states_below_conduction_bottom_eV": 0.15, "mean_tensile_surface_stress_averaged_over_directions_N_per_m": 0.6, "outer_atoms_move_out_from_slab_middle_A": [{"Ba": {"least": -0.34, "greatest": -0.12}, "O": -0.02}, {"Ga": -0.29, "S": 0.08}]}, "ground_state": {"method": "r²SCAN", "program": "dft", "energy_above_hull_meV_per_atom": 14, "magnetic_order": "none"}, "notes_on_the_results": {"notes": ["Relaxing moves S atoms by up to 1.5 Å, so the values are of a face that has rearranged, and may no longer end as it was cut.", "The lowest of the face's empty states lies only 1.18 eV under the lower of the two vacuum levels. If it's on that side, it may reach well outside the face."]}, "run_times": {"this_property": ["The learned potential PET-OMat, first guess at the structure, which DFT may not use (14 atoms): 12 s on 4 vCPUs (AMD EPYC).", "The learned potential PET-OMat, screening and relaxations of candidate slabs, 4 runs (at most 128 atoms): from 2.2 min (1 face) to 6.2 min (12 faces) on 16 vCPUs, summing to 14 min.", "r²SCAN single point, 12 runs: from 14 s (28 atoms, 12 k-points, cell with vacuum) to 4.8 min (84 atoms, 48 k-points, cell with vacuum) on 16 vCPUs (AMD EPYC), summing to 13 min.", "r²SCAN single point, 9 runs: from 12 s (14 atoms, 48 k-points) to 58 s (42 atoms, 12 k-points, cell with vacuum) on 4 vCPUs, summing to 4.3 min.", "r²SCAN relaxation in a fixed cell (42 atoms, 6 k-points, cell with vacuum, 5 steps): 5 s on one H100 GPU.", "r²SCAN relaxation in a fixed cell, 5 runs (cell with vacuum): from 25 s (42 atoms, 6 k-points, 6 steps) to 50 s (70 atoms, 6 k-points, 8 steps) on 16 vCPUs (AMD EPYC), summing to 3.1 min.", "r²SCAN single point with band energies, 3 runs (12 k-points, cell with vacuum): from 53 s (42 atoms, bands at 29 k-points) to 1.8 min (70 atoms, bands at 22 k-points) on 16 vCPUs, summing to 4.2 min.", "r²SCAN single point with band energies, 2 runs (14 atoms, bands at 1 k-point): 10 s (32 k-points) and 12 s (45 k-points) on 4 vCPUs (AMD EPYC).", "HSE06 single point with band energies (14 atoms, 32 k-points, bands at 2 k-points): 18 s on 16 vCPUs (AMD EPYC).", "HSE06 single point, 3 runs (6 k-points, cell with vacuum): from 55 s (28 atoms) to 84 s (42 atoms) on 16 vCPUs (AMD EPYC), summing to 3.6 min.", "Together these used 10 vCPU-hours and 5 s of an H100.", "These runs were for 5 cuts of its faces together."]}}